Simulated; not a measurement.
{"formula": "PbSe", "space_group": "P6_3/mmc", "property": "relaxed structure and formation energy", "method": {"name": "r²SCAN+rVV10", "program": "dft"}, "notes": ["A learned potential took the relaxation's first steps, and DFT finished it. No distortion of lower symmetry was looked for, except any that an order of spins or orbitals brings, so the crystal may be unstable against one.", "The values with spin–orbit coupling rest on a further run, with no atom moved. All the others leave it out. In our tests on four compounds of Pb, formation energies lay 0.12 eV per atom below measured enthalpies on average without the coupling, and 0.03 below with it.", "The hull is built from a list of measured and predicted phases of these elements, in the same method. Most of those were relaxed by a learned potential and then loosely by DFT, which in a few left the potential's cell as it was.", "Without spin–orbit coupling, which lowers free atoms of Tl, Pb, Bi and Po, the cohesive energy is too high.", "The formation energy is relative to fcc Pb and trigonal Se.", "Without spin–orbit coupling, the gap in r²SCAN+rVV10 of a compound of Pb, Bi or Po can be far wider than the real one, as it is in PbTe and Bi₂Te₃.", "With spin–orbit coupling a gap in r²SCAN+rVV10 is usually too narrow, so it needn't be nearer the real one than the gap without."], "values": {"formation_energy_eV_per_atom": -0.511, "energy_above_hull_meV_per_atom": 158, "cohesive_energy_eV_per_atom": 3.41, "band_gap_eV": 1.43, "gap_is_direct": true, "least_direct_gap_eV": 1.43, "density_g_per_cm3": 6.72, "volume_Å3_per_atom": 35.37, "magnetic_order": "none", "formation_energy_with_spin_orbit_eV_per_atom": -0.414, "band_gap_with_spin_orbit_eV": 0.59, "least_direct_gap_with_spin_orbit_eV": 0.59, "dimensions_of_bonding": 3, "is_polar": false, "nearest_neighbours_Å": {"Pb–Se": 2.97}, "neighbours": {"Pb": "5 Se (3 at 2.97 and 2 at 3.08 Å) [PbSe₅ trigonal bipyramid]", "Se": "5 Pb (3 at 2.97 and 2 at 3.08 Å)"}, "lowest_mixture_of_other_formulas": [{"formula": "PbSe2", "space_group": "I4/mcm", "share_of_atoms": 0.75, "formation_energy_eV_per_atom": -0.416, "structure_is_from": "the Materials Project"}, {"formula": "Pb", "share_of_atoms": 0.25}], "energy_above_that_mixture_meV_per_atom": -200}, "measured": ["Measured on PbSe (Fm-3m): band gap 0.27 eV (powder, diffuse reflectance).", "Measured on PbSe (Fm-3m): band gap 0.28 eV (300 K, direct).", "Measured on PbSe (Fm-3m): band gap 0.28 eV (300 K).", "Measured on PbSe (Fm-3m): cohesive energy 523 kJ/mol (heats of formation).", "Measured on PbSe (Fm-3m): cohesive energy 2.71 eV per atom (heats of formation).", "Measured on PbSe (rock salt, Fm-3m): density 8.3 g/cm³ (300 K).", "Measured on PbSe (clausthalite, Fm-3m): density 8.269 g/cm³ (X-ray).", "Measured on PbSe (clausthalite, cubic, Fm-3m): density 8.1 g/cm³ (single crystal).", "Measured on PbSe (Fm-3m): formation enthalpy -24.6 kcal/mol (298 K).", "Measured on PbSe (Fm-3m): formation enthalpy -98.5 kJ/mol, or -0.51044 eV/atom (298.15 K).", "Measured on PbSe (Fm-3m): formation enthalpy -23.9 kcal/mol (298 K).", "Measured on PbSe (rocksalt, Fm-3m): smallest direct gap 0.29 eV (300 K).", "Measured on PbSe (rocksalt, Fm-3m): smallest direct gap 0.29 eV (300 K, direct).", "Measured on PbSe (Fm-3m): volume 28.45 Å³/atom (120 K, diffraction).", "Measured on PbSe (Fm-3m): volume 28.67 Å³/atom (298 K, diffraction)."], "structure": {"cell": {"a": 5.148, "c": 6.164}, "sites": [["Pb", "2c", "1/3", "2/3", 0.25], ["Se", "2d", "1/3", "2/3", 0.75]], "relaxed_in": "r²SCAN+rVV10", "before_relaxation": {"source": "a calculated one from the Alexandria database", "space_group": "P6_3/mmc", "cell": {"a": 5.207, "c": 6.226}, "sites": [["Pb", "2c", "1/3", "2/3", 0.25], ["Se", "2d", "1/3", "2/3", 0.75]]}}, "notes_on_the_results": {"notes": ["Through its 5 Se, Pb shares edges with 6 Pb, and corners with 8 Pb (Pb–Se–Pb 120 to 180°).", "The crystal lies 158 meV per atom above another structure of this formula, a measured one (COD 9011360) in space group Fm-3m. That structure has a formation energy of −0.669 eV per atom and 28.9 Å³ per atom, and is listed with 2 atoms in its primitive cell. On its own mesh of k-points, that structure's gap is 0.9 eV in r²SCAN+rVV10 (a full calculation, which looks between those k-points, may find it up to 1 eV narrower, or closed).", "No moments survive from a start with parallel spins.", "The band gap is direct, at H."], "on_the_method": {"known_error": "On compounds with a large volume per atom in our tests, it missed measured formation enthalpies by 0.06 eV per atom and volumes by 1.7% on average. Its competing phases and elements may have used any of our builds. Put on one zero, their energies agreed within 0.13 meV per atom in nine of ten, but about one magnetic run in fifty ended in another state."}}, "run_times": {"relaxation_and_ground_state": ["The learned potential PET-MAD, first guess at the structure, which DFT may not use (4 atoms): 17 s on 4 vCPUs (AMD EPYC).", "r²SCAN+rVV10 single point, 2 runs (4 atoms): 6 s (4×4×4 k-mesh) and 10 s (100 k-points, spin-polarised) on 4 vCPUs (Intel Xeon).", "r²SCAN+rVV10 relaxation, 2 runs (4 atoms): 12 s (100 k-points, 5 steps) and 14 s (384 k-points, 4 steps) on 4 vCPUs (Intel Xeon).", "r²SCAN+rVV10 single point with band energies, 4 runs (4 atoms, 100 k-points): from 8 s (bands at 12 k-points) to 13 s (bands at 27 k-points) on 4 vCPUs (Intel Xeon), summing to 42 s.", "r²SCAN+rVV10+SOC single point with band energies (4 atoms, 4×4×4 k-mesh, bands at 10 k-points): 11 s on 4 vCPUs (Intel Xeon).", "r²SCAN+rVV10+SOC single point with band energies (4 atoms, 4×4×4 k-mesh, with a search for the band edges over many further k-points): 5 s on 16 vCPUs (Intel Xeon).", "Together these used 8.8 vCPU-minutes."]}}